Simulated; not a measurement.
{"material": "ScIn₃ on GaN(0001)", "family": "contacts to nitride semiconductors", "design": {"semiconductor": "GaN", "face": "(0001)", "contact": "ScIn3"}, "name": "ScIn₃ on GaN(0001)", "semiconductor": "GaN", "semiconductor_face": "(0001)", "contact": "ScIn3", "contact_structure": "relaxed from COD 1539387", "contact_space_group": "Pm-3m", "spin": "none, so any magnetic order is left out", "terminating_element": null, "segregated_element": null, "method": "Periodic cells of alternating semiconductor and contact, each with two interfaces and its own orientation of the contact, which takes the strain. The learned potential PET-MAD chose each cell's endings and arrangement. Our DFT code then relaxed all but the semiconductor's middle in r²SCAN (PAW, 480 eV). A barrier joins r²SCAN's Fermi level to the bulk's HSE06 band edges through the electrostatic potential in that middle, with spin–orbit coupling in the valence edge. It is the named face's, and the interface energy is the mean of that face's and the opposite one's. The interface energy is against the bulk semiconductor and the strained contact, whose strain energy is the learned potential's, at the chemical potentials given, which are in the middle of any range that is left free, and against the pure element for any added atoms. That with no reservoir has each cell at the potentials that favour it least, of those that the two crystals allow. A relaxation has settled once its forces are under 0.12 eV/Å and the next step promises under 0.03 eV, or once they are under 0.35 eV/Å and two steps have gained under 0.03 eV.", "check_against_measurements": {"summary": "This method failed its comparison with measurements on such contacts. Against published electron barriers of 13 contacts on GaN and AlN, it was 1.16 eV off (root mean square), though studies of n-type and p-type layers differ by more than that among themselves. Within one study, the difference between two contacts was 1.00 eV off, which is worse than the 0.42 eV of predicting none. AlGaN₂, BN, most compounds and interface energies are unchecked. That comparison came before the search was made to favour stoichiometric faces, and a rerun of most of its cases was still worse than predicting none. The calculated gaps of GaN and AlN are 3.15 and 5.61 eV, against a measured 3.43 (Liu et al., MRS Proceedings) and 6.02 (Physical Review B 82, 075208, 2010). So these values are this method's, and aren't known to be a real contact's.", "properties": {}}, "notes": ["with one cell, the barrier is that of the arrangement found, and another search could give a different one", "on this polar face the barrier is rough, as the potential's slope in the semiconductor's middle is followed in a straight line to the face", "every interface is clean and at 0 K; the search lets the outer 3 to 4 Å of each crystal mix, which for a reactive metal can take up most or all of the contact, as that may be only 11 Å thick", "the search is short and can miss the lowest arrangement, and the barriers have no image lowering or band bending", "the k-mesh is shifted to leave out the zone's centre, so states at a band's very edge aren't sampled; a negative barrier means that the Fermi level lies in the band, and its size is rough", "VASP supplied the band edges' small steps from the k-mesh to the true extrema, and the spin–orbit shift", "in choosing the cells, any more or less N than a stoichiometric face has was priced at whichever end of the semiconductor's range of chemical potentials favours it least", "the search could add or remove outer atoms, so the element that meets the contact needn't be the one that usually ends this face"], "caution": "Some of these results are doubtful; see the notes after them.", "electron_barrier_eV": 0.13, "hole_barrier_eV": 3.02, "hse06_band_gap_eV": 3.15, "interface_energy_J_per_m2": 0.74, "interface_energy_with_no_reservoir_J_per_m2": 1.41, "values_are": "means over the cells", "cells_without_a_result": 0, "barrier_standard_error_eV": 0.27, "barrier_standard_error_is": "from the 0.27 eV by which such a contact's cells usually scatter", "chemical_potentials_against_the_elements_eV": {"Ga": -0.65, "N": -0.65, "Sc": -0.81, "In": -0.27}, "cells": [{"contact_face": "(111)", "contact_strains_percent": [0.5, 0.5], "area_angstrom2": 35.2, "formula": "Ga32In18N34Sc8", "electron_barrier_eV": 0.13, "hole_barrier_eV": 3.02, "interface_energy_J_per_m2": 0.74, "rough_electron_barrier_at_the_opposite_face_eV": 1.36, "depth_of_the_deepest_atom_whose_bonding_differs_from_the_bulks_angstrom": 5.1, "k_mesh": [6, 6, 1], "largest_force_eV_per_angstrom": 0.051, "relaxation_settled": true, "thickest_mixed_layer_angstrom": 0.0, "contact_atoms": 26, "contact_atoms_over_3.6_angstrom_from_the_semiconductors": 18, "structure_from_the_learned_potential": {"lattice_angstrom": [[6.377, 0.0, 0.0], [-3.188, 5.523, 0.0], [-4.202, 2.562, 38.976]], "species": ["In", "In", "In", "Sc", "Sc", "In", "In", "In", "N", "N", "N", "N", "Ga", "Ga", "Ga", "Ga", "N", "N", "N", "N", "Ga", "Ga", "Ga", "Ga", "N", "N", "N", "N", "Ga", "Ga", "Ga", "Ga", "N", "N", "N", "N", "Ga", "Ga", "Ga", "Ga", "N", "N", "N", "N", "Ga", "Ga", "Ga", "Ga", "N", "N", "N", "N", "Ga", "Ga", "Ga", "Ga", "N", "N", "N", "N", "Ga", "Ga", "Ga", "Ga", "Ga", "Ga", "N", "N", "N", "N", "Ga", "Ga", "Sc", "N", "N", "Sc", "Sc", "In", "In", "In", "In", "Sc", "In", "In", "In", "In", "Sc", "In", "In", "In", "Sc", "In"], "cartesian_positions_angstrom": [[0.005, 3.683, -15.513], [4.779, 0.916, -15.517], [1.596, 0.922, -15.501], [3.193, 3.68, -15.426], [3.193, -0.004, -12.892], [0.0, 0.017, -12.87], [1.58, 2.749, -12.868], [-1.578, 2.748, -12.868], [3.192, 0.0, -10.794], [1.598, 2.761, -10.642], [0.004, 0.001, -10.641], [-1.591, 2.762, -10.641], [1.59, 4.608, -10.057], [-1.581, 4.608, -10.057], [3.192, 1.831, -10.057], [0.004, 1.842, -10.03], [-1.584, 4.607, -8.103], [1.59, 4.606, -8.104], [3.191, 1.834, -8.103], [0.003, 1.842, -8.083], [-1.593, 2.763, -7.462], [1.598, 2.763, -7.462], [-3.186, 5.522, -7.462], [3.191, 0.001, -7.451], [0.001, -0.002, -5.51], [4.782, 2.762, -5.51], [0.001, 5.523, -5.504], [1.597, 2.762, -5.51], [1.597, 4.602, -4.868], [3.19, 1.842, -4.868], [-1.594, 4.602, -4.868], [0.002, 1.841, -4.872], [1.594, 4.602, -2.917], [3.188, 1.841, -2.917], [-1.594, 4.602, -2.917], [0.0, 1.841, -2.917], [0.0, 0.0, -2.277], [4.783, 2.761, -2.277], [0.0, 5.522, -2.277], [1.594, 2.761, -2.277], [0.0, 0.0, -0.32], [4.783, 2.761, -0.32], [0.0, 5.522, -0.32], [1.594, 2.761, -0.32], [1.594, 4.602, 0.32], [3.188, 1.841, 0.32], [-1.594, 4.602, 0.32], [0.0, 1.841, 0.32], [1.594, 4.602, 2.277], [3.188, 1.841, 2.277], [-1.594, 4.602, 2.277], [0.0, 1.841, 2.277], [0.0, 0.0, 2.917], [4.783, 2.761, 2.917], [0.0, 5.522, 2.917], [1.594, 2.761, 2.917], [0.016, -0.003, 4.896], [4.77, 2.753, 4.879], [0.006, 5.524, 4.882], [1.583, 2.76, 4.894], [1.61, 4.603, 5.482], [3.173, 1.841, 5.496], [-1.591, 4.6, 5.566], [-0.01, 1.837, 5.499], [2.901, -0.168, 7.807], [4.693, 3.148, 7.789], [1.516, 4.599, 7.466], [-0.097, 1.941, 7.487], [3.145, 1.846, 7.538], [-1.103, 4.322, 9.36], [5.819, 0.308, 8.34], [1.548, 2.785, 8.188], [1.68, 0.515, 10.552], [-0.422, 0.42, 10.215], [1.522, 2.68, 10.132], [-0.545, 2.629, 10.577], [2.201, 4.221, 11.31], [-0.925, 4.429, 13.08], [3.792, 1.636, 12.959], [0.65, 1.64, 13.313], [3.788, 3.469, 15.581], [2.202, 0.716, 15.832], [5.342, 0.694, 15.613], [0.616, 3.517, 15.69], [2.181, 2.574, 18.3], [-2.626, 5.317, 18.277], [-1.016, 2.562, 18.321], [0.586, 5.327, 18.326], [-1.02, 4.416, 20.884], [3.762, 1.645, 20.897], [2.177, 4.405, 20.873], [0.59, 1.636, 20.877]]}, "structure_relaxed_in_r2scan": {"lattice_angstrom": [[6.377, 0.0, 0.0], [-3.188, 5.523, 0.0], [-4.122, 2.551, 38.946]], "species": ["In", "In", "In", "Sc", "Sc", "In", "In", "In", "N", "N", "N", "N", "Ga", "Ga", "Ga", "Ga", "N", "N", "N", "N", "Ga", "Ga", "Ga", "Ga", "N", "N", "N", "N", "Ga", "Ga", "Ga", "Ga", "N", "N", "N", "N", "Ga", "Ga", "Ga", "Ga", "N", "N", "N", "N", "Ga", "Ga", "Ga", "Ga", "N", "N", "N", "N", "Ga", "Ga", "Ga", "Ga", "N", "N", "N", "N", "Ga", "Ga", "Ga", "Ga", "Ga", "Ga", "N", "N", "N", "N", "Ga", "Ga", "Sc", "N", "N", "Sc", "Sc", "In", "In", "In", "In", "Sc", "In", "In", "In", "In", "Sc", "In", "In", "In", "Sc", "In"], "cartesian_positions_angstrom": [[-0.039, 3.73, -15.516], [4.735, 0.952, -15.511], [1.548, 0.942, -15.528], [3.151, 3.7, -15.376], [3.218, -0.015, -12.854], [0.046, 0.036, -12.851], [1.59, 2.709, -12.854], [-1.57, 2.759, -12.897], [3.196, -0.003, -10.778], [1.595, 2.763, -10.634], [0.001, 0.0, -10.633], [-1.592, 2.76, -10.666], [1.595, 4.603, -10.053], [-1.587, 4.603, -10.063], [3.192, 1.836, -10.063], [-0.0, 1.842, -10.04], [-1.583, 4.602, -8.098], [1.592, 4.604, -8.092], [3.194, 1.832, -8.098], [0.002, 1.84, -8.082], [-1.591, 2.76, -7.465], [1.599, 2.76, -7.469], [-3.184, 5.52, -7.469], [3.192, -0.002, -7.454], [0.0, -0.001, -5.508], [4.781, 2.763, -5.505], [-0.001, 5.523, -5.5], [1.595, 2.762, -5.507], [1.595, 4.602, -4.875], [3.188, 1.842, -4.874], [-1.596, 4.603, -4.874], [-0.0, 1.841, -4.878], [1.594, 4.602, -2.917], [3.188, 1.841, -2.917], [-1.594, 4.602, -2.917], [0.0, 1.841, -2.917], [0.0, 0.0, -2.277], [4.783, 2.761, -2.277], [0.0, 5.522, -2.277], [1.594, 2.761, -2.277], [0.0, 0.0, -0.32], [4.783, 2.761, -0.32], [0.0, 5.522, -0.32], [1.594, 2.761, -0.32], [1.594, 4.602, 0.32], [3.188, 1.841, 0.32], [-1.594, 4.602, 0.32], [0.0, 1.841, 0.32], [1.594, 4.602, 2.277], [3.188, 1.841, 2.277], [-1.594, 4.602, 2.277], [0.0, 1.841, 2.277], [0.0, 0.0, 2.917], [4.783, 2.761, 2.917], [0.0, 5.522, 2.917], [1.594, 2.761, 2.917], [0.014, -0.007, 4.897], [4.769, 2.75, 4.863], [0.006, 5.527, 4.866], [1.579, 2.764, 4.89], [1.601, 4.608, 5.501], [3.169, 1.842, 5.51], [-1.587, 4.594, 5.582], [-0.016, 1.835, 5.51], [2.867, -0.146, 7.84], [4.666, 3.133, 7.821], [1.478, 4.621, 7.471], [-0.114, 1.945, 7.472], [3.127, 1.857, 7.529], [-1.156, 4.309, 9.366], [5.797, 0.322, 8.355], [1.527, 2.797, 8.19], [1.614, 0.546, 10.586], [-0.483, 0.442, 10.212], [1.5, 2.697, 10.101], [-0.564, 2.64, 10.64], [2.148, 4.218, 11.296], [-0.884, 4.484, 13.11], [3.775, 1.715, 13.016], [0.663, 1.673, 13.237], [3.849, 3.443, 15.651], [2.23, 0.724, 15.843], [5.396, 0.585, 15.461], [0.638, 3.468, 15.637], [2.205, 2.57, 18.276], [-2.592, 5.345, 18.27], [-1.02, 2.59, 18.362], [0.615, 5.344, 18.276], [-1.019, 4.44, 20.912], [3.75, 1.661, 20.914], [2.165, 4.436, 20.798], [0.591, 1.666, 20.897]]}}], "notes_on_the_results": {"notes": ["at electron barriers under 0.29 eV the Fermi level is inside r²SCAN's own conduction band, whose electrons may hold the barrier up", "the search could add or remove atoms at the chemical potentials given, as if from a reservoir, and the interface energy includes what that gained; had the two crystals been their only source, with pure elements left over, the same cells would give 1.41 J/m², or less if those elements reacted in turn"]}, "run_times": ["structure search with the learned potential PET-MAD (92 atoms): 663 s on 16 vCPUs (AMD EPYC).", "r²SCAN relaxation in our DFT code (92 atoms): 96 s on 16 vCPUs (AMD EPYC).", "r²SCAN single point in our DFT code (92 atoms): 482 s on 16 vCPUs (AMD EPYC)."]}